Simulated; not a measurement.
{"formula": "CuTa2(P2O7)3", "space_group": "P2_1/c", "property": "vacancy", "of": {"defect": "Ta vacancy", "charge": 0}, "method": {"name": "r²SCAN supercell, relaxed in a fixed cell", "program": "dft", "known_error": "In 25 pure metals the vacancy's energy was 0.3 eV from the measured one on average and up to 1.1 eV off, and five vacancies other than O's in compounds with a gap were 0.2 to 1.1 eV too low; no alloy or metallic compound was checked, and of magnetic compounds only two oxides, whose O vacancies were 0.3 and 0.9 eV too high."}, "notes": ["Only the neutral defect was calculated, though in a crystal with a gap a charged one may cost less.", "The values leave out spin–orbit coupling.", "The remaining notes are on the crystal's structure and ground state.", "r²SCAN can choose the wrong magnetic order, or give one to a crystal that really has none."], "caution": "The crystal's structure or ground state is in some doubt; see the notes after the results.", "values": {"formation_energy_with_its_atom_put_in_its_element_eV": null, "element_as": null, "change_of_net_moment_muB": null}, "structure": {"cell": {"a": 6.536, "b": 7.824, "c": 16.72, "beta": 112.89}, "sites": [["Cu", "2a", 0, 0, 0], ["Ta", "4e", 0.2932, 0.0259, 0.3336], ["P", "4e", 0.1881, 0.6026, 0.3359], ["P", "4e", 0.205, 0.1195, 0.5188], ["P", "4e", 0.4362, 0.6032, 0.6648], ["O", "2c", 0, 0, 0.5], ["O", "4e", -0.0106, 0.0835, 0.2582], ["O", "4e", 0.153, 0.4906, 0.3995], ["O", "4e", 0.1637, 0.2102, 0.0475], ["O", "4e", 0.2056, 0.7042, 0.8562], ["O", "4e", 0.2464, 0.1149, 0.4343], ["O", "4e", 0.2641, 0.6298, 0.5767], ["O", "4e", 0.3442, 0.5756, 0.7355], ["O", "4e", 0.3974, 0.0271, 0.5896], ["O", "4e", 0.4171, 0.564, 0.3254], ["O", "4e", 0.397, 0.247, 0.3076]], "relaxed_in": "r²SCAN", "starting_structure": "a guess, made by putting other elements into another crystal's structure, and relaxing or resizing it with learned potentials"}, "ground_state": {"method": "r²SCAN", "program": "dft", "energy_above_hull_meV_per_atom": 0, "magnetic_order": "ferromagnetic", "kind_of_order_is_decided_in_this_method": false}, "notes_on_the_results": {"notes": ["Its energy isn't settled. Of the 81 atoms over 5.1 Å away, it moves 4 by more than the 0.5 Å that is allowed. The largest such move is O's 0.55 Å, so the supercell may be too small for it, or the crystal unstable. The electrons or holes that it frees crowd the bands of so small a supercell, which can make its energy far too high. It changes the moments of atoms over 5.1 Å away by up to 0.3 μB, so the supercell has left the crystal's magnetic state. In a supercell of 120 atoms that repeats every 10.2 Å, the calculation gave 16.04 eV for the vacancy, against bcc Ta (space group Im-3m). That is after 1.78 eV was taken off, by an estimate, for electrons or holes that crowd the bands. The cell's net moment changed by +5.00 μB. A lone vacancy's energy in this crystal may be very different, so nothing here counts as a value. A learned potential (PET-OMat) gave DFT its first guess. Ten further starting structures for DFT had a new bond or two between the vacancy's anions, or one anion moved into the empty site. One of the first kind gave the lowest form, though those anions moved apart again.", "The remaining notes are on the crystal's structure and ground state.", "The magnetic order is undecided, since the lowest states are too close to rank with confidence.", "Without a U, the gap in r²SCAN of a compound with moments on an open d shell can be several times too narrow."]}, "run_times": {"this_property": ["The learned potential PET-OMat, relaxations of a supercell with a vacancy (119 atoms, 1 defect position): 6.2 min on 16 vCPUs (Intel Xeon).", "r²SCAN relaxation in a fixed cell, 23 runs (4 k-points, spin-polarised): from 78 s (119 atoms, 8 steps) to 5.7 min (119 atoms, 28 steps) on 16 vCPUs, summing to 71 min.", "r²SCAN single point, 19 runs (spin-polarised): from 16 s (60 atoms, 8 k-points) to 3.3 min (120 atoms, 16 k-points) on 16 vCPUs (AMD EPYC), summing to 22 min.", "Together these used 26 vCPU-hours.", "Its runs, timed or not, include those on the perfect crystal, but not any shared ones behind its element's energy."]}}